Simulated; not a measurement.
{"material": "amorphous SiO₂/largely crystalline HfO₂ with an oxide layer of 75% Ba and 25% Eu", "family": "dipole layers between amorphous silica and largely crystalline hafnia", "design": {"dopant": "Eu", "codopant": "Ba", "share": 75}, "added_cations_1e14_per_cm2": {"Ba": 5.44, "Eu": 1.81}, "method": "Learned potentials made this structure. NEP89 quenched the two films, and PET-MAD relaxed them, and then, with every mass set to 25 u, melted the middle of the stack at 5000 K, held it at 3200 K for 4.5 ps, cooled it to 1400 K in 9 ps and then to 100 K, and relaxed it. r²SCAN in VASP at 420 eV (PAW, Γ point, dipole correction) then relaxed it for up to 12 steps, towards 0.12 eV/Å. Atoms tagged 0 stayed where the potentials put them, and those tagged 2 moved as one body. A threshold shift is the vacuum step of a blank, which is the same stack with a layer of HfO₂, less this stack's. The learned potential is poor for open 4f shells, so it melted Y in place of Eu, and only the DFT relaxation tells the two apart. There Eu is trivalent, with its 4f electrons held in the core, so their levels are left out of the gap. Our DFT code has no PAW file of Eu, Gd or Yb with 4f in the core, so VASP calculated these cells. The undoped ones are our DFT code's.", "check_against_measurements": "This method missed its check: for six elements, differences between mean shifts were 0.32 V off, where 0.25 was allowed and predicting no change gives 0.44. That supports a large change's direction, and not its size. The other quantities are unchecked. No measured shift was compared for Ba. No measured shift was compared for Eu.", "limits": "There is no silicon channel, gate metal or fixed charge, and the layer was put at the interface by hand. The potentials have no explicit long-range electrostatics. PET-MAD's energies favour large dipoles more than r²SCAN's do, so it probably exaggerates differences between layers. The slab's free faces can set its gap. The melt's height is fixed by an assumed volume for each oxide, which the added thickness mostly repeats.", "note": "This is one small glass. Its step scatters from glass to glass by 0.6 to 1.2 V, depending on the layer, so only the mean of many is a prediction. A state's shares are of its weight inside VASP's PAW spheres, and another division would give other shares.", "zero_of_the_shifts": "The blank only adds HfO₂ to HfO₂, which should shift nothing, yet its vacuum step lies 0.26 ± 0.05 V from that of the stack with no layer, for an unknown cause. So the zero of these shifts is unsure by about that much, and those from the blank were mostly more negative than the measured ones.", "threshold_shift_of_all_cells_V": {"mean": -1.198, "standard_error": 0.086, "cells": 127, "mean_from_the_stack_with_no_layer": -0.934}, "r2SCAN": {"vacuum_step_hafnia_less_silica_eV": 0.595, "slab_gap_eV": 3.356, "highest_filled_state_shares": {"O": 0.92, "Si": 0.0, "Hf": 0.06, "Ba": 0.02, "Eu": 0.0}, "lowest_empty_state_shares": {"O": 0.59, "Si": 0.33, "Hf": 0.02, "Ba": 0.05, "Eu": 0.02}, "threshold_shift_V": -2.522, "largest_force_left_eV_per_angstrom": 0.135, "dopants": {"Ba": {"effective_coordination_number": 5.15, "oxygen_bond_angstrom": 2.686, "share_of_its_oxygens_on_Si": 0.35, "share_of_its_oxygens_on_Hf": 0.61}, "Eu": {"effective_coordination_number": 6.16, "oxygen_bond_angstrom": 2.311, "share_of_its_oxygens_on_Si": 0.09, "share_of_its_oxygens_on_Hf": 0.82}}, "Si_O_Si_bridges": 46, "oxygens_on_one_Si": 4, "O_O_bonds": 0}, "structure_from_the_learned_potentials": {"cell_angstrom": [10.5, 10.5, 29.0], "elements": "O O O O Si O O Si Si Si O O Si O O O O Si Si O O O O O Si Si O Si O O O O O Si Si Si O Si Si Si Si O O O O O O Si O O O O O O O O O O Si Si Si O O Si O O Si O O O Si O O O O O Hf O O Hf O O O O Hf O O O O O O O Hf O Hf O Hf O O Hf O O Hf Hf Hf Hf O Hf Hf O O Hf O O Hf O O O O O O Hf Hf O Hf O O O O O Hf Hf Hf O O Hf O Hf O O Hf O O O Ba O O Eu Ba Ba O O Eu O O Ba O Ba O O Ba", "tags": "10110100000110001001000101100101011111111000110110010101111011101001000121111222212212211111221112221112111221121212212121112112121222221221122211111111111111111", "positions_angstrom": [[2.42, 6.462, 10.192], [8.428, 9.501, 7.175], [1.443, 2.382, 9.162], [10.458, 7.119, 12.863], [6.46, 1.243, 5.698], [8.835, 8.744, 11.732], [7.334, 5.438, 5.415], [0.918, 10.482, 6.213], [5.293, 10.36, 7.943], [8.407, 6.592, 5.874], [3.147, 2.494, 5.782], [8.809, 4.986, 12.312], [7.453, 8.233, 11.077], [2.041, 4.934, 5.752], [6.105, 4.55, 7.665], [6.341, 0.931, 7.291], [5.186, 10.38, 9.549], [0.314, 2.493, 8.025], [7.405, 8.448, 7.87], [2.007, 9.99, 9.747], [0.814, 1.424, 6.935], [8.409, 8.034, 5.043], [5.873, 8.886, 7.482], [4.539, 5.075, 9.956], [0.693, 5.272, 6.619], [5.189, 10.334, 11.15], [5.546, 1.357, 11.674], [3.574, 0.929, 5.827], [9.287, 2.164, 8.418], [5.528, 2.798, 9.469], [3.861, 0.274, 7.302], [3.736, 9.889, 11.771], [2.281, 0.068, 5.315], [0.63, 9.505, 9.016], [10.162, 8.738, 12.731], [10.341, 5.599, 12.217], [3.734, 5.62, 12.437], [0.969, 6.53, 9.474], [9.287, 1.501, 9.912], [7.222, 5.302, 12.326], [2.188, 10.243, 11.331], [7.872, 6.982, 7.366], [10.147, 10.115, 5.264], [5.003, 0.852, 5.028], [6.237, 9.202, 11.686], [0.29, 8.011, 9.514], [0.218, 3.897, 7.284], [6.387, 2.502, 10.81], [2.052, 1.353, 11.632], [9.927, 5.966, 5.848], [1.153, 6.205, 7.847], [7.024, 6.696, 11.444], [7.592, 0.254, 5.038], [3.482, 4.251, 16.074], [3.555, 4.084, 7.792], [7.806, 1.683, 10.547], [9.881, 9.63, 14.006], [6.608, 3.859, 11.695], [1.424, 2.588, 10.761], [6.264, 4.364, 6.033], [3.26, 5.277, 10.977], [9.957, 0.026, 9.634], [0.059, 5.658, 10.55], [4.898, 4.13, 8.706], [10.263, 2.346, 11.003], [6.743, 2.852, 5.584], [3.355, 4.049, 6.166], [2.326, 3.883, 11.016], [0.94, 9.397, 7.417], [4.732, 4.597, 5.478], [8.635, 9.6, 5.566], [7.509, 8.462, 9.487], [4.449, 9.562, 22.156], [5.903, 2.158, 17.823], [8.318, 9.658, 18.385], [2.719, 4.323, 20.321], [9.54, 4.342, 18.527], [7.218, 0.816, 23.916], [1.92, 9.561, 21.95], [0.678, 2.563, 23.538], [7.217, 7.819, 23.928], [3.898, 0.835, 16.164], [7.217, 4.312, 23.922], [4.774, 4.317, 23.964], [4.377, 0.713, 18.086], [4.774, 7.811, 23.967], [4.453, 2.565, 22.151], [9.106, 1.224, 16.653], [8.308, 0.836, 20.326], [5.864, 4.295, 19.586], [3.364, 2.58, 18.384], [3.185, 7.793, 15.95], [5.922, 2.563, 23.545], [9.696, 9.562, 22.159], [4.496, 4.176, 17.748], [3.12, 9.486, 18.185], [6.775, 2.391, 19.882], [4.775, 0.815, 23.967], [7.168, 6.072, 21.967], [5.921, 9.562, 23.548], [0.584, 5.656, 18.439], [3.2, 7.865, 20.355], [9.626, 0.842, 18.677], [0.672, 6.063, 23.541], [1.961, 2.416, 19.847], [1.797, 9.544, 19.782], [0.638, 0.766, 20.09], [3.334, 7.813, 22.436], [5.917, 6.064, 23.548], [8.54, 4.475, 20.343], [0.366, 2.796, 18.636], [8.581, 7.815, 22.449], [5.7, 9.641, 17.856], [7.167, 9.564, 21.963], [6.982, 6.02, 19.899], [4.451, 6.065, 22.148], [10.03, 4.317, 23.969], [8.286, 2.634, 18.588], [1.971, 7.816, 23.914], [5.752, 0.692, 19.931], [9.697, 6.067, 22.155], [2.141, 6.238, 19.79], [6.843, 9.431, 19.704], [3.141, 0.751, 20.225], [3.337, 4.314, 22.433], [3.658, 6.053, 18.275], [5.842, 7.581, 19.324], [1.924, 2.566, 21.95], [8.228, 7.787, 20.324], [1.971, 4.31, 23.907], [4.503, 7.91, 17.554], [3.339, 0.813, 22.433], [8.585, 4.315, 22.448], [10.03, 0.815, 23.967], [9.7, 2.567, 22.155], [0.676, 9.561, 23.54], [0.764, 7.787, 19.881], [8.588, 0.814, 22.445], [1.97, 0.811, 23.904], [8.146, 5.964, 18.269], [7.532, 2.675, 16.62], [1.921, 6.07, 21.954], [10.028, 7.811, 23.972], [7.173, 2.569, 21.961], [1.472, 5.712, 15.749], [1.102, 9.356, 12.117], [6.204, 4.34, 16.586], [9.623, 7.809, 18.44], [4.672, 2.794, 14.427], [1.723, 9.928, 15.946], [7.172, 2.077, 14.777], [9.014, 4.148, 16.462], [7.625, 6.015, 16.03], [6.733, 5.563, 13.82], [9.235, 7.472, 16.274], [4.689, 7.38, 13.891], [5.942, 7.434, 16.211], [7.812, 9.658, 15.804], [0.626, 4.599, 13.177], [0.405, 9.752, 18.12], [9.459, 2.538, 13.758]]}, "structure_after_r2SCAN": {"cell_angstrom": [10.5, 10.5, 29.0], "elements": "O O O O Si O O Si Si Si O O Si O O O O Si Si O O O O O Si Si O Si O O O O O Si Si Si O Si Si Si Si O O O O O O Si O O O O O O O O O O Si Si Si O O Si O O Si O O O Si O O O O O Hf O O Hf O O O O Hf O O O O O O O Hf O Hf O Hf O O Hf O O Hf Hf Hf Hf O Hf Hf O O Hf O O Hf O O O O O O Hf Hf O Hf O O O O O Hf Hf Hf O O Hf O Hf O O Hf O O O Ba O O Eu Ba Ba O O Eu O O Ba O Ba O O Ba", "tags": "10110100000110001001000101100101011111111000110110010101111011101001000121111222212212211111221112221112111221121212212121112112121222221221122211111111111111111", "positions_angstrom": [[2.396, 6.44, 10.193], [8.428, 9.501, 7.175], [1.419, 2.338, 9.165], [10.524, 7.11, 12.81], [6.46, 1.243, 5.698], [8.841, 8.633, 11.681], [7.334, 5.438, 5.415], [0.918, 10.482, 6.213], [5.293, 10.36, 7.943], [8.407, 6.592, 5.874], [3.147, 2.494, 5.782], [8.737, 5.122, 12.315], [7.45, 8.223, 11.011], [2.041, 4.934, 5.752], [6.105, 4.55, 7.665], [6.341, 0.931, 7.291], [5.179, 10.36, 9.537], [0.314, 2.493, 8.025], [7.405, 8.448, 7.87], [2.032, 9.995, 9.714], [0.814, 1.424, 6.935], [8.409, 8.034, 5.043], [5.873, 8.886, 7.482], [4.524, 5.068, 9.949], [0.693, 5.272, 6.619], [5.206, 10.337, 11.137], [5.53, 1.367, 11.619], [3.574, 0.929, 5.827], [9.287, 2.164, 8.418], [5.48, 2.752, 9.398], [3.861, 0.274, 7.302], [3.751, 9.888, 11.742], [2.281, 0.068, 5.315], [0.642, 9.504, 9.016], [10.175, 8.723, 12.654], [10.294, 5.596, 12.147], [3.653, 5.49, 12.427], [0.953, 6.527, 9.464], [9.273, 1.47, 9.896], [7.149, 5.324, 12.112], [2.202, 10.228, 11.302], [7.872, 6.982, 7.366], [10.147, 10.115, 5.264], [5.003, 0.852, 5.028], [6.258, 9.201, 11.663], [0.303, 8.013, 9.501], [0.218, 3.897, 7.284], [6.389, 2.46, 10.716], [2.019, 1.327, 11.627], [9.927, 5.966, 5.848], [1.153, 6.205, 7.847], [6.99, 6.676, 11.165], [7.592, 0.254, 5.038], [3.281, 4.401, 15.686], [3.555, 4.084, 7.792], [7.763, 1.589, 10.448], [9.865, 9.791, 13.779], [6.664, 3.868, 11.458], [1.377, 2.562, 10.764], [6.264, 4.364, 6.033], [3.218, 5.227, 10.948], [9.966, 0.007, 9.62], [-0.002, 5.651, 10.476], [4.898, 4.13, 8.706], [10.222, 2.325, 10.986], [6.743, 2.852, 5.584], [3.355, 4.049, 6.166], [2.317, 3.837, 10.93], [0.94, 9.397, 7.417], [4.732, 4.597, 5.478], [8.635, 9.6, 5.566], [7.543, 8.571, 9.452], [4.274, 9.727, 21.64], [5.736, 2.267, 17.398], [8.132, 9.861, 17.906], [2.552, 4.481, 19.809], [9.356, 4.492, 18.049], [7.043, 0.98, 23.4], [1.745, 9.725, 21.434], [0.503, 2.727, 23.022], [7.042, 7.983, 23.411], [3.73, 1.01, 15.745], [7.042, 4.476, 23.406], [4.599, 4.481, 23.448], [4.189, 0.872, 17.668], [4.599, 7.975, 23.451], [4.278, 2.729, 21.635], [8.973, 1.4, 16.186], [8.122, 1.003, 19.827], [5.706, 4.453, 19.098], [3.196, 2.732, 17.931], [2.997, 7.943, 15.577], [5.748, 2.728, 23.029], [9.521, 9.726, 21.643], [4.291, 4.341, 17.349], [2.956, 9.652, 17.726], [6.598, 2.522, 19.413], [4.601, 0.98, 23.451], [6.994, 6.236, 21.451], [5.746, 9.727, 23.032], [0.399, 5.799, 17.996], [3.045, 8.025, 19.831], [9.464, 1.022, 18.205], [0.497, 6.228, 23.025], [1.771, 2.584, 19.359], [1.617, 9.72, 19.301], [0.452, 0.943, 19.619], [3.16, 7.977, 21.92], [5.742, 6.228, 23.032], [8.378, 4.646, 19.848], [0.19, 2.956, 18.141], [8.407, 7.979, 21.933], [5.519, 9.804, 17.431], [6.992, 9.729, 21.447], [6.816, 6.168, 19.417], [4.277, 6.229, 21.632], [9.855, 4.481, 23.453], [8.111, 2.796, 18.117], [1.796, 7.98, 23.398], [5.57, 0.838, 19.496], [9.523, 6.231, 21.639], [1.966, 6.401, 19.317], [6.675, 9.596, 19.239], [2.953, 0.92, 19.715], [3.163, 4.478, 21.917], [3.474, 6.209, 17.815], [5.682, 7.722, 18.846], [1.749, 2.73, 21.434], [8.037, 7.955, 19.822], [1.796, 4.474, 23.391], [4.317, 8.086, 17.184], [3.164, 0.978, 21.917], [8.41, 4.48, 21.932], [9.856, 0.979, 23.451], [9.525, 2.731, 21.639], [0.501, 9.725, 23.024], [0.624, 7.964, 19.394], [8.413, 0.979, 21.929], [1.796, 0.975, 23.388], [7.98, 6.102, 17.793], [7.293, 2.853, 16.206], [1.746, 6.234, 21.438], [9.854, 7.976, 23.455], [6.998, 2.733, 21.445], [1.322, 5.88, 15.412], [1.161, 9.274, 12.06], [5.984, 4.46, 16.166], [9.461, 7.974, 17.945], [4.517, 3.1, 14.022], [1.607, 10.09, 15.502], [7.034, 2.194, 14.384], [8.837, 4.27, 16.007], [7.456, 6.17, 15.562], [6.437, 5.622, 13.49], [9.058, 7.671, 15.734], [4.469, 7.5, 13.607], [5.745, 7.62, 15.805], [7.538, 9.853, 15.394], [0.601, 4.534, 13.004], [0.251, 9.954, 17.648], [9.541, 2.426, 13.842]]}, "run_times": ["melt and quench of 2 cells with the learned potential PET-MAD, 64 runs (161 atoms): 1,944 to 5,264 s each on 4 vCPUs (AMD EPYC, Intel Xeon).", "r²SCAN relaxation in VASP, 128 runs (161 atoms): 1,142 to 6,429 s each on 16 vCPUs (AMD EPYC, Intel Xeon).", "HSE06 single point in VASP, 4 runs (161 atoms): 1,401 to 2,580 s each on 16 vCPUs (AMD EPYC)."]}